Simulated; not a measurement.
{"formula": "CuIn2", "space_group": "Fddd", "property": "plasma frequency and Fermi velocity", "method": {"name": "r²SCAN", "program": "The DFT code and BoltzTraP2 26.3.1", "known_error": "In our tests on 28 metals, its plasma frequencies missed the measured ones by 13% in the median and were mostly too high, most of all in the magnets Fe and FeSn, at 1.7 and 2.6 times the measured."}, "notes": ["BoltzTraP2 interpolated the bands from 2576 irreducible k-points. The sums over the Fermi surface are at 300 K, without spin–orbit coupling. The plasma frequency is Drude's, unscreened. All electrons are taken to have one mean free path λ, which isn't calculated. Correlations that make electrons heavier are left out."], "values": {"plasma_frequency_eV": 7.11, "rms_fermi_velocity_1e5_m_per_s": 11.1, "resistivity_times_mean_free_path_1e-16_ohm_m2": 11.5, "lowest_plasma_frequency_eV": 6.66, "highest_plasma_frequency_eV": 7.55, "resistivity_times_mean_free_path_along_best_axis_1e-16_ohm_m2": 10.5, "resistivity_times_mean_free_path_along_worst_axis_1e-16_ohm_m2": 12.5}, "structure": {"origin_choice": 2, "cell": {"a": 5.499, "b": 9.778, "c": 17.595}, "sites": [["Cu", "16g", 0.125, 0.125, 0.2522], ["In", "16f", 0.125, 0.2882, 0.125], ["In", "16g", 0.125, 0.125, 0.5399]], "relaxed_in": "r²SCAN", "starting_structure": "a calculated one from the Open Quantum Materials Database"}, "ground_state": {"method": "r²SCAN", "program": "dft", "energy_above_hull_meV_per_atom": 62, "magnetic_order": "none"}, "notes_on_the_results": {"notes": ["The plasma frequency is 7.55 eV along a, 7.09 along b and 6.66 along c, with a root mean square of 7.11. On their own k-mesh, these sums have 0.31 states per eV and atom at the Fermi level.", "The resistivity times λ is 10.5 × 10⁻¹⁶ Ω m² along a, 11.6 along b and 12.5 along c, with a harmonic mean of 11.5.", "The remaining notes are on the crystal's structure and ground state.", "The crystal lies 62 meV per atom above another structure of this formula, one built by analogy with a form of AuIn₂, in space group Fm-3m."]}, "run_times": {"this_property": ["r²SCAN single point with band energies, 11 runs (12 atoms, 192 k-points): from 12 s (bands at 433 k-points) to 69 s (bands at 1,144 k-points) on 16 vCPUs, summing to 6.8 min.", "BoltzTraP2, band interpolation and Boltzmann transport, 5 runs (12 atoms): from 15 s (8 bands, 70 irreducible k-points) to 50 s (9 bands, 2,576 irreducible k-points) on 4 vCPUs (AMD EPYC), summing to 2.0 min.", "Together these used 1.9 vCPU-hours."]}}